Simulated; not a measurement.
{"formula": "Na4Sc3VO8", "space_group": "R-3m", "property": "relaxed structure and formation energy", "method": {"name": "r²SCAN+U (U = 1 eV on V)", "program": "dft", "known_error": "On oxides and halides with a U in our tests, it missed measured formation enthalpies by 0.03 eV per atom and volumes by 1% on average. Its competing phases and elements may have used any of our builds. Put on one zero, their energies agreed within 0.13 meV per atom in nine of ten, but about one magnetic run in fifty ended in another state."}, "notes": ["A learned potential took the relaxation's first steps, and DFT finished it. No distortion of lower symmetry was looked for, except any that an order of spins or orbitals brings, so the crystal may be unstable against one.", "The hull is built from a list of measured and predicted phases of these elements, in the same method. Most of those were relaxed by a learned potential and then loosely by DFT, which in a few left the potential's cell as it was.", "The energies of the metals with a U, and of O₂, F₂ and Cl₂, each have a shift that is fitted to measured formation enthalpies.", "A label such as Na1 counts that element's sites, in the structure's order.", "The formation energy is relative to bcc Na, hcp Sc (ferromagnetic in r²SCAN, unlike the real metal; the moments lower that metal by about 40 meV per Sc atom), V's fitted energy and O₂'s fitted energy.", "Our list of phases has no other structure of this formula, so none was compared.", "In our tests on oxides, the gap in r²SCAN with a U missed measured ones by 0.5 eV on average, and was about as often too wide as too narrow.", "r²SCAN+U can choose the wrong magnetic order, or give one to a crystal that really has none."], "caution": "Some of these results are doubtful; see the notes after them.", "structure": {"cell": {"a": 6.242, "c": 16.151}, "sites": [["Na", "3a", 0, 0, 0], ["Na", "9e", 0.5, 0, 0], ["Sc", "9d", 0.5, 0, 0.5], ["V", "3b", 0, 0, 0.5], ["O", "6c", 0, 0, 0.2348], ["O", "18h", 0.1634, 0.8366, 0.568]], "relaxed_in": "r²SCAN+U (U = 1 eV on V)", "before_relaxation": {"source": "a calculated one from the Alexandria database", "space_group": "R-3m", "cell": {"a": 6.31, "c": 16.404}, "sites": [["Na", "3a", 0, 0, 0], ["Na", "9e", 0.5, 0, 0], ["Sc", "9d", 0.5, 0, 0.5], ["V", "3b", 0, 0, 0.5], ["O", "6c", 0, 0, 0.2342], ["O", "18h", 0.1641, 0.8359, 0.5678]]}}, "values": {"formation_energy_eV_per_atom": -2.966, "energy_above_hull_meV_per_atom": 12, "band_gap_eV": 1.55, "density_g_per_cm3": 3.71, "volume_Å3_per_atom": 11.35, "magnetic_order": "antiferromagnetic", "kind_of_order_is_decided_in_this_method": true, "net_moment_μB_per_formula_unit": 0.0, "dimensions_of_bonding": 3, "is_polar": false, "nearest_neighbours_Å": {"V–O": 2.08, "Sc–O": 2.11, "Na–O": 2.39}, "neighbours": {"Na1": "6 O at 2.43 Å [NaO₆ octahedron, angles 82 to 98°]", "Na2": "6 O (4 at 2.39 and 2 at 2.40 Å) [NaO₆ octahedron, angles 80 to 100°]", "Sc": "6 O (2 at 2.11 and 4 at 2.13 Å) [ScO₆ octahedron, angles 83 to 97°]", "V": "6 O at 2.08 Å [VO₆ octahedron, angles 85 to 95°]", "O1": "3 Sc at 2.11 Å and 3 Na at 2.40 Å", "O2": "1 V at 2.08 Å, 2 Sc at 2.13 Å and 3 Na (2 at 2.39 and 1 at 2.43 Å)"}, "shortest_distances_of_other_pairs_Å": {"Na–Na": 3.12, "Sc–Sc": 3.12, "Sc–V": 3.12, "Na–Sc": 3.24, "Na–V": 3.24}, "lowest_mixture_of_other_formulas": [{"formula": "NaScO2", "space_group": "R-3m", "share_of_atoms": 0.75, "formation_energy_eV_per_atom": -3.188, "structure_is_from": "the Materials Project"}, {"formula": "NaVO2", "space_group": "R-3m", "share_of_atoms": 0.25, "formation_energy_eV_per_atom": -2.346, "structure_is_from": "the Materials Project"}], "energy_above_that_mixture_meV_per_atom": 12}, "notes_on_the_results": {"notes": ["Through its 6 O, Na1 shares edges with 6 Na and 6 Sc, and corners with 6 V. Through its 6 O, Na2 shares edges with 6 Na, 4 Sc and 2 V, and corners with 6 Sc. Through its 6 O, Sc shares edges with 6 Na, 4 Sc and 2 V, and corners with 6 Na. Through its 6 O, V shares edges with 6 Na and 6 Sc, and corners with 6 Na.", "Occupations of the d shells' natural orbitals, out of 1 for each spin, with U = 1 eV on V: V, majority 0.98 × 2, 0.25 × 2, 0.12 and minority 0.21 × 2, 0.10, 0.08 × 2.", "The electrons with a U may settle in several states, and this is the lowest that a search found in this cell.", "Whether the band gap is direct is left open, since the calculated cell, of 32 atoms, is nearly 8 copies of a smaller one, whose bands it folds together."]}, "run_times": {"relaxation_and_ground_state": ["The learned potential PET-OMat, first guess at the structure, which DFT may not use (16 atoms): 8 s on 4 vCPUs (AMD EPYC).", "r²SCAN+U single point, 9 runs: from 8 s (16 atoms, 50 k-points, light settings) to 29 s (16 atoms, 6×6×6 k-mesh, spin-polarised) on 4 vCPUs (Intel Xeon), summing to 2.6 min.", "r²SCAN+U single point, 3 runs (32 atoms, spin-polarised): from 7 s (32 k-points, light settings) to 20 s (108 k-points) on 16 vCPUs, summing to 38 s.", "r²SCAN+U search for the lowest filling of the orbitals, 2 runs (spin-polarised, light settings): 18 s (32 atoms, 9 k-points) and 2.5 min (16 atoms, 16 k-points) on 4 vCPUs (Intel Xeon).", "r²SCAN+U relaxation (16 atoms, 4×4×4 k-mesh, spin-polarised, 6 steps): 11 s on 16 vCPUs (Intel Xeon).", "r²SCAN+U single point with band energies, 2 runs (32 atoms, 108 k-points, spin-polarised): 54 s (bands at 28 k-points) and 57 s (bands at 63 k-points) on 16 vCPUs (Intel Xeon).", "Together these used 65 vCPU-minutes."]}}